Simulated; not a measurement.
{"formula": "SrAuF4", "space_group": "I4/mcm", "property": "magnetic ordering temperature, exchange couplings and magnons", "method": {"name": "r²SCAN fit to collinear orders' energies, with a classical Monte Carlo", "program": "The DFT code and UppASD 6.0.2", "known_error": "On insulators in our tests, it came within a quarter of the measured ordering temperature for 8 of 17, and was mostly too high."}, "notes": ["The couplings are from the energies of collinear orders, with the relaxed crystal held. 14 runs were made, in cells of up to 24 atoms. The k-meshes have 30 to 75 points.", "The magnons are from linear spin-wave theory without anisotropy.", "The Curie–Weiss temperature is much rougher than an ordering temperature, and can have the wrong sign where couplings compete.", "A coupling's neighbours are the number of such pairs that an atom of its first site has, on average.", "With the same couplings, quantum spins S would have mean-field and Curie–Weiss temperatures (S + 1)/S times as large as these classical ones.", "The values leave out spin–orbit coupling.", "The remaining notes are on the crystal's structure and ground state.", "With spin–orbit coupling a gap in r²SCAN is usually too narrow, so it needn't be nearer the real one than the gap without.", "r²SCAN can choose the wrong magnetic order, or give one to a crystal that really has none."], "caution": "The crystal's structure or ground state is in some doubt; see the notes after the results.", "structure": {"cell": {"a": 5.825, "c": 11.212}, "sites": [["Sr", "4a", 0, 0, 0.25], ["Au", "4d", 0, 0.5, 0], ["F", "16l", 0.181, 0.681, 0.1336]], "relaxed_in": "r²SCAN", "starting_structure": "a calculated one from the Alexandria database"}, "values": {"neel_temperature_K": 10, "mean_field_temperature_K": 16, "curie_weiss_temperature_K": -17, "model_keeps_the_order": true, "magnon_bandwidth_meV": 8.4, "fastest_magnon_speed_km_per_s": 7.2, "slowest_magnon_speed_km_per_s": 3.5, "mean_spins_with_what_they_induce_μB": {"Au": 1.0}, "chief_couplings": [{"pair": "Au–Au", "distance_Å": 4.12, "neighbours": 4, "spins": "opposed", "J_meV": 0.0}, {"pair": "Au–Au", "distance_Å": 5.61, "neighbours": 2, "spins": "parallel", "J_meV": 0.0}, {"pair": "Au–Au", "distance_Å": 5.82, "neighbours": 4, "spins": "parallel", "J_meV": -0.04}, {"pair": "Au–Au", "distance_Å": 6.96, "neighbours": 4, "spins": "opposed", "J_meV": -0.92}, {"pair": "Au–Au", "distance_Å": 6.96, "neighbours": 4, "spins": "opposed", "J_meV": -0.13}, {"pair": "Au–Au", "distance_Å": 8.08, "neighbours": 8, "spins": "parallel", "J_meV": 0.0}, {"pair": "Au–Au", "distance_Å": 8.24, "neighbours": 2, "spins": "parallel", "J_meV": -0.01}]}, "ground_state": {"method": "r²SCAN", "program": "dft", "energy_above_hull_meV_per_atom": 56, "magnetic_order": "antiferromagnetic"}, "notes_on_the_results": {"notes": ["They are fitted to E = −Σ J e·e over pairs of unit vectors, so a positive J favours parallel spins. There are 7 couplings, out to 8.2 Å, which take in those of longer bonds. The fit has no separate term for one bond within that reach, at 8.24 Å, so its coupling is either missing or taken in by others. The fit misses the energies by 0.00 meV per spin, where those energies span 4.2 meV per spin.", "All of one atom's couplings add up to: Au +4.03 meV. In such a sum each counts as positive where it favours this order. In the model, parallel spins lie 4.2 meV per spin above this order, with the structure held.", "In the model this order is stable against every small turn, so no spiral, canting or other order lies lower.", "The remaining notes are on the crystal's structure and ground state.", "Without a U, the gap in r²SCAN of a compound with moments on an open d shell can be several times too narrow."]}, "run_times": {"this_property": ["r²SCAN single point, 11 runs (spin-polarised): from 8 s (12 atoms, 75 k-points) to 25 s (24 atoms, 36 k-points) on 4 vCPUs (AMD EPYC), summing to 3.0 min.", "r²SCAN single point, 3 runs (24 atoms, 30 k-points, spin-polarised): 8 to 15 s each on 16 vCPUs (AMD EPYC), summing to 32 s.", "UppASD, classical Heisenberg Monte Carlo temperature scan with the model's ground state and spin waves (4 spins and 56 couplings per cell, supercells of some thousands of spins): 34 s on 16 vCPUs (AMD EPYC).", "Together these used 30 vCPU-minutes."]}}